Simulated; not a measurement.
{"formula": "KH2PO4", "space_group": "Fdd2", "property": "Pockels effect", "method": {"name": "r²SCAN perturbation theory for χ⁽²⁾, the Raman tensors, the Born charges and the vibrations at Γ, in a clamped cell at 0 K and at low optical frequency", "program": "The DFT code, with our own scripts for combining those by Veithen, Gonze and Ghosez's formula", "known_error": "The error of these figures isn't known, since our tests against measurement counted no such run."}, "notes": ["The groups that contain hydrogen are held in one orientation here. In a real crystal such groups often turn or are disordered, which can average their share of the effect away.", "The remaining notes are on the crystal's structure and ground state.", "The gap in r²SCAN is typically 20 to 30% too narrow, by our tests."], "caution": "Some of these results are doubtful; see the notes after them.", "structure": {"cell": {"a": 10.597, "b": 10.522, "c": 6.948}, "sites": [["K", "8a", 0, 0, 0], ["H", "16b", 0.0351, 0.184, 0.6171], ["P", "8a", 0, 0, 0.4805], ["O", "16b", 0.034, 0.3851, 0.1184], ["O", "16b", 0.1161, 0.0343, 0.3652]], "relaxed_in": "r²SCAN", "starting_structure": "a measured one from the Crystallography Open Database"}, "values": {"largest_r_pm_per_V": null, "largest_n3r_pm_per_V": null, "largest_n3r_over_the_permittivity_along_the_field_pm_per_V": null}, "ground_state": {"method": "r²SCAN", "program": "dft", "energy_above_hull_meV_per_atom": 0, "magnetic_order": "none"}, "notes_on_the_results": {"notes": ["This run failed a check, so its figures are only in these notes, as calculated, and aren't given as values. Most of the result comes from the ions, and a proton lies in a short hydrogen bond. Harmonic vibrations describe such a bond poorly, since they leave out the proton's zero-point motion and tunnelling.", "The electrons' response keeps r²SCAN's own gap, which is about 6.3 eV on its k-mesh, though a mesh can miss the band edges. The cell is clamped, as above its acoustic resonances, so the part that a piezoelectric strain adds is left out.", "r in pm/V, with its electrons' and its ions' parts in brackets, and x, y and z along a, b and c: r₄₂ = −1.92 (−0.40, −1.52), r₂₃ = −1.13 (−0.39, −0.75), r₅₁ = −0.30 (+0.23, −0.54), r₃₃ = +0.09 (−0.01, +0.11), r₁₃ = 0.00 (+0.22, −0.21), and symmetry gives the rest.", "The largest coefficient for any polarisation of the light and direction of the field is 2.00 pm/V, for light polarised at θ = 48° from z and φ = 90° from x, and a field at θ = 73° from z and φ = 90° from x. The clamped permittivity along that field is 6.63.", "Of that coefficient, taken as positive, the electrons give +0.45 pm/V and the ions +1.55. The ions' largest parts come from the vibrations at 475 cm⁻¹ (+0.46 pm/V, with its kinetic energy 64% on O and 30% on P), 2457 cm⁻¹ (+0.29 pm/V, with 91% on H) and 265 cm⁻¹ (+0.27 pm/V, with 76% on O and 17% on P).", "The electrons' refractive index n at low frequency is 1.517 for light polarised along a, 1.503 along b and 1.472 along c. A field E changes the refractive index n by −n³rE/2.", "The product n³r reaches 6.61 pm/V, for about the same light and field as r.", "The ratio of n³r to the clamped permittivity along the field reaches 1.05 pm/V, for light polarised at θ = 54° from z and φ = 90° from x, and a field at θ = 48° from z and φ = 90° from x. There n is 1.492, the clamped permittivity is 5.84, and r is 1.84 pm/V, of which the electrons give +0.46 pm/V and the ions +1.38. The ions' largest part comes from the vibration at 475 cm⁻¹ (+0.34 pm/V, with its kinetic energy 64% on O and 30% on P).", "A proton lies in a short hydrogen bond, which harmonic vibrations describe poorly, so the ions' part is rough."]}, "run_times": {"this_property": ["r²SCAN DFPT Raman tensors and χ⁽²⁾ with their ground state (16 atoms, 3×3×3 k-mesh, further k-points of its own for the field's response): 12 s on 16 vCPUs (AMD EPYC).", "r²SCAN DFPT Γ-point phonons, permittivity and Born charges with their ground state (16 atoms, 45 k-points, further k-points of its own for the field's response): 27 s on 16 vCPUs (AMD EPYC).", "Together these used 10 vCPU-minutes."]}}